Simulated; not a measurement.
{"material": "amorphous Si₀.₉Sc₀.₁O₁.₉₅ on Si", "family": "amorphous insulators on silicon, germanium and other cubic channels", "design": {"channel": "Si", "host": "Si", "guest": "Sc", "share": 0.1, "nitrogen": 0}, "what": "one periodic stack of amorphous Si₀.₉Sc₀.₁O₁.₉₅ and Si(001), with two interfaces", "formula": "Sc4O100Si127", "method": "A stack is periodic, with two abrupt interfaces on Si(001), and has no native oxide, interlayer, hydrogen or fixed charge. The insulator has just enough extra anions to take the electrons of the faces' cut bonds. The insulator was melted and quenched between the faces by the learned potential PET-MAD, with every mass set to 25 u, under restraints that keep the channel whole, its back bonds free of anions, the anions apart and the film unpolarised. Then r²SCAN relaxed it for up to about eight steps at one k-point, with the channel's inner planes held, and lined up the two sides by the potentials at their atoms. The insulator's edges are medians over 6 cells of the glass alone, which PET-MAD quenched and r²SCAN relaxed. They are from PBE0 with 1/ε∞ of exact exchange, in one snapshot of PET-MAD's zero-point and 300 K vibrations. The channel's edges are HSE06's at r²SCAN's lattice, with the valence edge raised as spin–orbit coupling raises r²SCAN's. The code is our DFT code, but for the channel's lattice and spin–orbit shift and the glass's ε∞, which are VASP's.", "check_against_measurements": {"summary": "This method failed its check, against internal photoemission from one group on 12 channels and photoemission from seven groups on silicon. Between channels, a change in the insulator's conduction edge over the channel's valence edge was 0.68 eV off (root mean square), where 0.5 was allowed and predicting no change gives 0.70. A change of insulator was 0.69 eV off for electrons, against 0.64, and 0.87 for holes, against 0.92. Without silica, both were about twice as far off as predicting no change. Against internal photoemission, the conduction edges of insulators other than silica lay 0.5 eV too low on silicon, on average, and 0.5 eV too high on germanium. Barriers for holes were 0.7 eV too high on average, and Al₂O₃'s and HfO₂'s on silicon 0.9 to 2.3 eV too high. Nine of the alloy channels weren't compared, SiGe among them. The channel's gap, which the barrier for electrons subtracts, is unchecked, as are the density, the permittivity and the bonds.", "properties": {}}, "caveats": ["The potential feels no long-range field, and it sets where the ions near the interface end up, and so the interface's dipole. Melting eight pairs again in r²SCAN moved their mean barriers by up to 0.7 eV, and the standard errors leave that out.", "A stack has a gap if r²SCAN gives it over 0.3 eV at its one k-point. The others are averaged in, and the mean is unsound if they are the majority.", "By our own rule, a cell is partly crystallised if its cations' strongest Bragg peak is over half a perfect crystal's. Glassy ones have 0.15 to 0.4 of it, and some lie between.", "The hybrid's gaps of these glasses can miss those of real films by about 2 eV either way. Silica's is 9.9 eV against a measured 8.9 (Afanas'ev and Stesmans, 2000)."], "against_photoemission": "This very pair wasn't compared. In the check's SiO₂ on Si, the insulator's conduction edge over the channel's valence edge is 0.11 eV below the median of 3 series of measurements (whose values span 0.2 eV), and the barrier for holes is 1.13 eV above the median of 5 series of measurements (whose values span 0.5 eV). This design may miss by another amount.", "this_stack": {"electron_barrier_ev": 2.276, "hole_barrier_ev": 5.732, "r2scan_gap_at_one_k_point_ev": 0.98}, "mean_of_all_stacks": {"electron_barrier_ev": 2.849, "hole_barrier_ev": 5.161, "percent_with_a_gap": 90.0}, "partly_crystallised": false, "strongest_bragg_peak_of_the_cations": 0.201, "mean_atom_of_the_channel_faces": {"bonds_to_insulator_anions": 2.062, "bonds_to_insulator_cations": 0.0, "bonds_along_the_face": 0.0, "share_with_under_four_bonds": 0.0}, "largest_force_left_ev_angstrom": 0.059, "quench_ps": 13.8, "structure_from_learned_potential": {"lattice_angstrom": [[10.88, 0.0, 0.0], [0.0, 10.88, 0.0], [0.0, 0.0, 32.034]], "sites_fractional": [["Si", 0.0271, 0.0263, 0.4298], ["Si", 0.2303, 0.2291, 0.418], ["Si", 0.0541, 0.528, 0.4467], ["Si", 0.3033, 0.8093, 0.4277], ["Si", 0.5099, 0.0071, 0.416], ["Si", 0.7116, 0.2118, 0.429], ["Si", 0.5204, 0.5286, 0.4235], ["Si", 0.7287, 0.7279, 0.4221], ["Si", 0.1193, 0.3853, 0.3832], ["Si", 0.3763, 0.1276, 0.3769], ["Si", 0.1337, 0.8829, 0.3863], ["Si", 0.3779, 0.6404, 0.384], ["Si", 0.6253, 0.372, 0.3858], ["Si", 0.8727, 0.1233, 0.3872], ["Si", 0.6318, 0.8716, 0.3777], ["Si", 0.8947, 0.6215, 0.3896], ["Si", 0.9969, 0.2526, 0.3418], ["Si", 0.2489, 0.9995, 0.3383], ["Si", 0.0043, 0.7524, 0.3433], ["Si", 0.2519, 0.5047, 0.3416], ["Si", 0.5032, 0.2569, 0.3388], ["Si", 0.7574, 0.0024, 0.3396], ["Si", 0.5005, 0.7514, 0.3377], ["Si", 0.7591, 0.5001, 0.3437], ["Si", 0.125, 0.125, 0.2972], ["Si", 0.375, 0.375, 0.2972], ["Si", 0.125, 0.625, 0.2972], ["Si", 0.375, 0.875, 0.2972], ["Si", 0.625, 0.125, 0.2972], ["Si", 0.875, 0.375, 0.2972], ["Si", 0.625, 0.625, 0.2972], ["Si", 0.875, 0.875, 0.2972], ["Si", 0.0, 0.0, 0.2547], ["Si", 0.25, 0.25, 0.2547], ["Si", 0.0, 0.5, 0.2547], ["Si", 0.25, 0.75, 0.2547], ["Si", 0.5, 0.0, 0.2547], ["Si", 0.75, 0.25, 0.2547], ["Si", 0.5, 0.5, 0.2547], ["Si", 0.75, 0.75, 0.2547], ["Si", 0.125, 0.375, 0.2123], ["Si", 0.375, 0.125, 0.2123], ["Si", 0.125, 0.875, 0.2123], ["Si", 0.375, 0.625, 0.2123], ["Si", 0.625, 0.375, 0.2123], ["Si", 0.875, 0.125, 0.2123], ["Si", 0.625, 0.875, 0.2123], ["Si", 0.875, 0.625, 0.2123], ["Si", 0.0, 0.25, 0.1698], ["Si", 0.25, 0.0, 0.1698], ["Si", 0.0, 0.75, 0.1698], ["Si", 0.25, 0.5, 0.1698], ["Si", 0.5, 0.25, 0.1698], ["Si", 0.75, 0.0, 0.1698], ["Si", 0.5, 0.75, 0.1698], ["Si", 0.75, 0.5, 0.1698], ["Si", 0.125, 0.125, 0.1274], ["Si", 0.375, 0.375, 0.1274], ["Si", 0.125, 0.625, 0.1274], ["Si", 0.375, 0.875, 0.1274], ["Si", 0.625, 0.125, 0.1274], ["Si", 0.875, 0.375, 0.1274], ["Si", 0.625, 0.625, 0.1274], ["Si", 0.875, 0.875, 0.1274], ["Si", 0.0089, 0.9899, 0.0878], ["Si", 0.2554, 0.2412, 0.0868], ["Si", 0.9982, 0.5022, 0.0877], ["Si", 0.2518, 0.7502, 0.0826], ["Si", 0.4929, 0.0035, 0.0831], ["Si", 0.7445, 0.2531, 0.0856], ["Si", 0.5084, 0.4966, 0.0831], ["Si", 0.7444, 0.7478, 0.0838], ["Si", 0.1227, 0.3678, 0.0517], ["Si", 0.359, 0.117, 0.037], ["Si", 0.1171, 0.8679, 0.0388], ["Si", 0.3818, 0.6218, 0.0418], ["Si", 0.631, 0.3711, 0.0363], ["Si", 0.8793, 0.1199, 0.0533], ["Si", 0.6163, 0.8774, 0.0416], ["Si", 0.8698, 0.6114, 0.0434], ["Si", 0.9984, 0.2433, 0.0112], ["Si", 0.1874, 0.0274, 0.9936], ["Si", 0.9624, 0.7552, 0.0002], ["Si", 0.2533, 0.4758, 0.01], ["Si", 0.4637, 0.2742, 0.0009], ["Si", 0.7804, 0.9838, 0.0106], ["Si", 0.4853, 0.7621, 0.9968], ["Si", 0.803, 0.4558, 0.9951], ["O", 0.4088, 0.6116, 0.854], ["O", 0.3795, 0.4619, 0.7088], ["O", 0.8122, 0.442, 0.5289], ["O", 0.2014, 0.9569, 0.9476], ["O", 0.3263, 0.1662, 0.6077], ["O", 0.5382, 0.418, 0.8959], ["O", 0.5011, 0.2625, 0.7915], ["O", 0.8536, 0.0407, 0.8943], ["O", 0.9939, 0.0841, 0.8271], ["O", 0.9837, 0.047, 0.5597], ["O", 0.6962, 0.2163, 0.9131], ["Si", 0.3206, 0.2125, 0.6566], ["Si", 0.6215, 0.9911, 0.6442], ["O", 0.4677, 0.5382, 0.5709], ["O", 0.7028, 0.5373, 0.5943], ["Si", 0.3229, 0.5303, 0.5587], ["O", 0.9089, 0.9216, 0.7084], ["Si", 0.6737, 0.9055, 0.7973], ["O", 0.9102, 0.254, 0.7765], ["O", 0.7699, 0.2699, 0.4724], ["O", 0.7629, 0.0787, 0.972], ["O", 0.7112, 0.3841, 0.7971], ["O", 0.0394, 0.4946, 0.8099], ["O", 0.3631, 0.8319, 0.8979], ["O", 0.0765, 0.4065, 0.7279], ["Si", 0.7353, 0.0743, 0.9228], ["O", 0.0909, 0.144, 0.9861], ["Si", 0.9846, 0.6265, 0.6261], ["O", 0.9269, 0.6008, 0.5802], ["O", 0.9856, 0.984, 0.4768], ["O", 0.5379, 0.74, 0.7091], ["O", 0.4481, 0.4812, 0.4663], ["Si", 0.8566, 0.0538, 0.8439], ["Si", 0.4084, 0.475, 0.8765], ["O", 0.3792, 0.8435, 0.8202], ["O", 0.4121, 0.9109, 0.4397], ["O", 0.5249, 0.007, 0.6822], ["O", 0.4531, 0.2706, 0.6661], ["O", 0.3581, 0.3785, 0.9952], ["O", 0.636, 0.1058, 0.5522], ["Si", 0.8754, 0.3486, 0.4961], ["Si", 0.5737, 0.4688, 0.5991], ["O", 0.132, 0.1315, 0.4379], ["O", 0.819, 0.2279, 0.5841], ["O", 0.8958, 0.5928, 0.8774], ["O", 0.1251, 0.677, 0.6254], ["O", 0.3293, 0.6672, 0.6633], ["O", 0.7395, 0.6686, 0.5288], ["O", 0.0879, 0.833, 0.5316], ["Si", 0.5002, 0.3958, 0.6865], ["O", 0.6624, 0.1304, 0.6334], ["Si", 0.5563, 0.9797, 0.5547], ["Si", 0.7387, 0.8081, 0.5126], ["O", 0.3551, 0.3621, 0.8476], ["O", 0.3211, 0.5007, 0.9161], ["O", 0.5631, 0.7433, 0.9536], ["Si", 0.5593, 0.2726, 0.9091], ["O", 0.135, 0.2672, 0.794], ["O", 0.3043, 0.1055, 0.6908], ["Sc", 0.0282, 0.3173, 0.6737], ["O", 0.565, 0.9866, 0.818], ["O", 0.8687, 0.8717, 0.9947], ["Si", 0.8349, 0.8224, 0.6811], ["Si", 0.0156, 0.0249, 0.7017], ["O", 0.2545, 0.4698, 0.7799], ["O", 0.418, 0.0163, 0.5427], ["O", 0.0142, 0.4972, 0.6507], ["Si", 0.9831, 0.486, 0.8571], ["Si", 0.4189, 0.2316, 0.8329], ["O", 0.9081, 0.7329, 0.6497], ["O", 0.3477, 0.1019, 0.8234], ["O", 0.6276, 0.625, 0.4388], ["O", 0.3027, 0.4109, 0.5267], ["O", 0.2528, 0.7728, 0.4738], ["Si", 0.5814, 0.3763, 0.7732], ["Si", 0.6537, 0.7801, 0.7379], ["Si", 0.03, 0.1631, 0.7852], ["Si", 0.4286, 0.7604, 0.8592], ["O", 0.1123, 0.9504, 0.6738], ["O", 0.2131, 0.3151, 0.6596], ["Sc", 0.2113, 0.5241, 0.6554], ["O", 0.1589, 0.5155, 0.9726], ["O", 0.5425, 0.4826, 0.6488], ["Si", 0.1183, 0.4092, 0.7761], ["Si", 0.8545, 0.6378, 0.9236], ["O", 0.2554, 0.9349, 0.5957], ["Si", 0.2741, 0.8281, 0.9376], ["O", 0.7989, 0.9311, 0.8226], ["O", 0.7303, 0.8978, 0.6558], ["O", 0.3543, 0.8208, 0.9806], ["O", 0.8949, 0.3646, 0.853], ["O", 0.3082, 0.2805, 0.4588], ["O", 0.0953, 0.4912, 0.8915], ["Si", 0.3976, 0.0005, 0.7066], ["Si", 0.6753, 0.2001, 0.5888], ["O", 0.6359, 0.9614, 0.9185], ["Si", 0.3682, 0.5256, 0.7561], ["O", 0.9699, 0.1531, 0.6816], ["O", 0.7718, 0.7265, 0.7141], ["O", 0.5544, 0.9337, 0.6033], ["O", 0.4976, 0.1911, 0.8731], ["Si", 0.2989, 0.0512, 0.5702], ["O", 0.9654, 0.6872, 0.954], ["O", 0.8495, 0.8776, 0.5354], ["O", 0.2569, 0.4676, 0.5987], ["O", 0.7624, 0.8106, 0.4632], ["O", 0.336, 0.8678, 0.6944], ["O", 0.9616, 0.4231, 0.4645], ["Si", 0.7994, 0.5636, 0.557], ["Sc", 0.2083, 0.8372, 0.6425], ["Si", 0.9537, 0.1912, 0.5668], ["O", 0.4964, 0.2383, 0.9532], ["O", 0.0462, 0.2585, 0.5995], ["O", 0.6103, 0.875, 0.5246], ["O", 0.4983, 0.5003, 0.7794], ["O", 0.3417, 0.6693, 0.7464], ["O", 0.2128, 0.1367, 0.542], ["O", 0.5992, 0.3658, 0.7228], ["Si", 0.186, 0.5571, 0.925], ["O", 0.6441, 0.7559, 0.7887], ["Si", 0.3916, 0.7302, 0.7033], ["O", 0.6743, 0.9292, 0.7464], ["Si", 0.8209, 0.2974, 0.8147], ["O", 0.246, 0.6442, 0.5401], ["O", 0.7697, 0.7564, 0.916], ["Si", 0.3159, 0.4188, 0.475], ["Si", 0.4205, 0.9815, 0.8054], ["Si", 0.6336, 0.8119, 0.9149], ["O", 0.5728, 0.7753, 0.8707], ["O", 0.1911, 0.7073, 0.9274], ["Si", 0.1556, 0.7204, 0.5069], ["O", 0.7665, 0.1689, 0.8323], ["O", 0.0634, 0.0667, 0.7489], ["O", 0.0482, 0.6427, 0.4825], ["O", 0.9036, 0.3428, 0.9878], ["Sc", 0.2069, 0.2888, 0.5734], ["O", 0.7863, 0.5271, 0.9501], ["O", 0.2037, 0.5008, 0.4581], ["O", 0.591, 0.3242, 0.5873], ["O", 0.4085, 0.9937, 0.7557], ["O", 0.9681, 0.2586, 0.5216], ["Si", 0.9814, 0.9377, 0.5249], ["O", 0.606, 0.1048, 0.441]]}, "structure_after_r2scan": {"lattice_angstrom": [[10.88, 0.0, 0.0], [0.0, 10.88, 0.0], [0.0, 0.0, 32.034]], "sites_fractional": [["Si", 0.0265, 0.0292, 0.4272], ["Si", 0.2303, 0.2309, 0.416], ["Si", 0.0521, 0.5271, 0.4399], ["Si", 0.3028, 0.8096, 0.4259], ["Si", 0.5106, 0.0076, 0.4144], ["Si", 0.7152, 0.2107, 0.4278], ["Si", 0.5215, 0.5302, 0.4217], ["Si", 0.728, 0.7309, 0.4193], ["Si", 0.1205, 0.3867, 0.3821], ["Si", 0.3769, 0.1291, 0.3765], ["Si", 0.134, 0.8841, 0.3854], ["Si", 0.3773, 0.6408, 0.3832], ["Si", 0.627, 0.3723, 0.3857], ["Si", 0.8728, 0.124, 0.3854], ["Si", 0.6307, 0.8732, 0.3761], ["Si", 0.8959, 0.6255, 0.39], ["Si", 0.998, 0.2533, 0.3409], ["Si", 0.2501, 0.0008, 0.3378], ["Si", 0.0048, 0.753, 0.3425], ["Si", 0.2528, 0.5047, 0.3405], ["Si", 0.5046, 0.2575, 0.3386], ["Si", 0.7573, 0.0029, 0.3385], ["Si", 0.5, 0.7514, 0.3369], ["Si", 0.761, 0.5012, 0.3438], ["Si", 0.125, 0.125, 0.2972], ["Si", 0.375, 0.375, 0.2972], ["Si", 0.125, 0.625, 0.2972], ["Si", 0.375, 0.875, 0.2972], ["Si", 0.625, 0.125, 0.2972], ["Si", 0.875, 0.375, 0.2972], ["Si", 0.625, 0.625, 0.2972], ["Si", 0.875, 0.875, 0.2972], ["Si", 0.0, 0.0, 0.2547], ["Si", 0.25, 0.25, 0.2547], ["Si", 0.0, 0.5, 0.2547], ["Si", 0.25, 0.75, 0.2547], ["Si", 0.5, 0.0, 0.2547], ["Si", 0.75, 0.25, 0.2547], ["Si", 0.5, 0.5, 0.2547], ["Si", 0.75, 0.75, 0.2547], ["Si", 0.125, 0.375, 0.2123], ["Si", 0.375, 0.125, 0.2123], ["Si", 0.125, 0.875, 0.2123], ["Si", 0.375, 0.625, 0.2123], ["Si", 0.625, 0.375, 0.2123], ["Si", 0.875, 0.125, 0.2123], ["Si", 0.625, 0.875, 0.2123], ["Si", 0.875, 0.625, 0.2123], ["Si", 0.0, 0.25, 0.1698], ["Si", 0.25, 0.0, 0.1698], ["Si", 0.0, 0.75, 0.1698], ["Si", 0.25, 0.5, 0.1698], ["Si", 0.5, 0.25, 0.1698], ["Si", 0.75, 0.0, 0.1698], ["Si", 0.5, 0.75, 0.1698], ["Si", 0.75, 0.5, 0.1698], ["Si", 0.125, 0.125, 0.1274], ["Si", 0.375, 0.375, 0.1274], ["Si", 0.125, 0.625, 0.1274], ["Si", 0.375, 0.875, 0.1274], ["Si", 0.625, 0.125, 0.1274], ["Si", 0.875, 0.375, 0.1274], ["Si", 0.625, 0.625, 0.1274], ["Si", 0.875, 0.875, 0.1274], ["Si", 0.0064, 0.9915, 0.0873], ["Si", 0.254, 0.2423, 0.0863], ["Si", 0.9979, 0.5027, 0.0873], ["Si", 0.2507, 0.7518, 0.0821], ["Si", 0.4916, 0.0039, 0.0825], ["Si", 0.7438, 0.2535, 0.0853], ["Si", 0.5068, 0.4977, 0.0826], ["Si", 0.7434, 0.7481, 0.0831], ["Si", 0.1208, 0.3684, 0.0508], ["Si", 0.3565, 0.1181, 0.0357], ["Si", 0.1146, 0.8695, 0.0376], ["Si", 0.3787, 0.622, 0.0407], ["Si", 0.6284, 0.3709, 0.0353], ["Si", 0.8771, 0.1208, 0.0519], ["Si", 0.6146, 0.8781, 0.0402], ["Si", 0.8696, 0.6122, 0.0424], ["Si", 0.9962, 0.2447, 0.0099], ["Si", 0.1831, 0.0303, 0.9928], ["Si", 0.958, 0.7579, 0.9987], ["Si", 0.2511, 0.4753, 0.0085], ["Si", 0.4597, 0.2757, 0.9997], ["Si", 0.7781, 0.9854, 0.0087], ["Si", 0.4815, 0.7628, 0.9956], ["Si", 0.801, 0.4567, 0.9947], ["O", 0.4032, 0.6156, 0.8512], ["O", 0.3733, 0.468, 0.7054], ["O", 0.8064, 0.4486, 0.5227], ["O", 0.1969, 0.9605, 0.9462], ["O", 0.308, 0.1781, 0.6038], ["O", 0.5328, 0.4192, 0.8929], ["O", 0.4922, 0.2665, 0.7896], ["O", 0.8457, 0.0419, 0.8909], ["O", 0.982, 0.0838, 0.8224], ["O", 0.972, 0.0503, 0.5571], ["O", 0.6895, 0.2159, 0.9094], ["Si", 0.3058, 0.2197, 0.6533], ["Si", 0.6069, 0.9913, 0.6411], ["O", 0.4556, 0.5375, 0.5701], ["O", 0.6947, 0.5337, 0.5899], ["Si", 0.3114, 0.5323, 0.5565], ["O", 0.8978, 0.9182, 0.7041], ["Si", 0.6608, 0.9099, 0.7944], ["O", 0.897, 0.2566, 0.7729], ["O", 0.7807, 0.2617, 0.4716], ["O", 0.7607, 0.0802, 0.9696], ["O", 0.7024, 0.3887, 0.7945], ["O", 0.0334, 0.4964, 0.8079], ["O", 0.3522, 0.8369, 0.8951], ["O", 0.0604, 0.4122, 0.7254], ["Si", 0.7295, 0.0753, 0.921], ["O", 0.0869, 0.1465, 0.9835], ["Si", 0.9702, 0.6271, 0.6226], ["O", 0.9174, 0.6025, 0.5761], ["O", 0.9799, 0.9894, 0.4744], ["O", 0.5192, 0.747, 0.7069], ["O", 0.4493, 0.484, 0.4648], ["Si", 0.8458, 0.0562, 0.8409], ["Si", 0.4034, 0.4791, 0.8745], ["O", 0.3724, 0.8476, 0.8173], ["O", 0.4124, 0.9108, 0.4377], ["O", 0.5062, 0.0035, 0.6778], ["O", 0.4401, 0.2747, 0.6629], ["O", 0.3547, 0.3799, 0.9912], ["O", 0.6332, 0.1072, 0.5495], ["Si", 0.8803, 0.351, 0.4941], ["Si", 0.5649, 0.4684, 0.5965], ["O", 0.1302, 0.135, 0.4361], ["O", 0.8097, 0.2337, 0.5827], ["O", 0.8911, 0.5926, 0.8759], ["O", 0.1092, 0.6816, 0.6233], ["O", 0.314, 0.6713, 0.6605], ["O", 0.7268, 0.674, 0.5268], ["O", 0.0798, 0.8353, 0.5284], ["Si", 0.4915, 0.3974, 0.684], ["O", 0.6506, 0.1304, 0.6309], ["Si", 0.5486, 0.9842, 0.5511], ["Si", 0.7306, 0.8123, 0.5095], ["O", 0.3476, 0.3678, 0.845], ["O", 0.3171, 0.5057, 0.9138], ["O", 0.5572, 0.7428, 0.9514], ["Si", 0.5529, 0.2739, 0.9073], ["O", 0.1226, 0.2668, 0.7894], ["O", 0.2901, 0.1084, 0.6862], ["Sc", 0.0144, 0.3191, 0.6714], ["O", 0.5542, 0.9944, 0.8144], ["O", 0.8647, 0.8741, 0.9909], ["Si", 0.8187, 0.8205, 0.678], ["Si", 0.9973, 0.0288, 0.6969], ["O", 0.246, 0.4646, 0.7756], ["O", 0.4117, 0.0288, 0.5403], ["O", 0.0005, 0.4972, 0.6466], ["Si", 0.9786, 0.4872, 0.8556], ["Si", 0.41, 0.2361, 0.8313], ["O", 0.8878, 0.7294, 0.6461], ["O", 0.3369, 0.1078, 0.8207], ["O", 0.6284, 0.6272, 0.4365], ["O", 0.2932, 0.4174, 0.5229], ["O", 0.2513, 0.7768, 0.4724], ["Si", 0.572, 0.3795, 0.771], ["Si", 0.6369, 0.7843, 0.7353], ["Si", 0.0162, 0.1648, 0.781], ["Si", 0.4205, 0.7652, 0.8573], ["O", 0.0938, 0.961, 0.6668], ["O", 0.2007, 0.3225, 0.6603], ["Sc", 0.1975, 0.5256, 0.6521], ["O", 0.1557, 0.5145, 0.9708], ["O", 0.5402, 0.4823, 0.6465], ["Si", 0.1069, 0.4104, 0.7732], ["Si", 0.8494, 0.6383, 0.9225], ["O", 0.2532, 0.941, 0.5937], ["Si", 0.2681, 0.8314, 0.9363], ["O", 0.7875, 0.9347, 0.8187], ["O", 0.7156, 0.8986, 0.6531], ["O", 0.3522, 0.8224, 0.9781], ["O", 0.8898, 0.3657, 0.8498], ["O", 0.3061, 0.2861, 0.4567], ["O", 0.0923, 0.4928, 0.8893], ["Si", 0.3807, 0.0035, 0.7037], ["Si", 0.6662, 0.2015, 0.5867], ["O", 0.6311, 0.962, 0.9164], ["Si", 0.3579, 0.5271, 0.7531], ["O", 0.946, 0.1566, 0.6782], ["O", 0.7529, 0.7274, 0.7111], ["O", 0.5453, 0.9348, 0.5992], ["O", 0.4877, 0.1939, 0.8713], ["Si", 0.2911, 0.0593, 0.5678], ["O", 0.9605, 0.6904, 0.9519], ["O", 0.8413, 0.8811, 0.5327], ["O", 0.2401, 0.4664, 0.5952], ["O", 0.7595, 0.814, 0.4607], ["O", 0.3138, 0.8712, 0.6934], ["O", 0.9704, 0.4187, 0.4628], ["Si", 0.7899, 0.5656, 0.5526], ["Sc", 0.1942, 0.843, 0.6389], ["Si", 0.9447, 0.1926, 0.5675], ["O", 0.4941, 0.2389, 0.9516], ["O", 0.0402, 0.2526, 0.6007], ["O", 0.6014, 0.8809, 0.5202], ["O", 0.4891, 0.5044, 0.7759], ["O", 0.3247, 0.6699, 0.7439], ["O", 0.201, 0.1359, 0.5381], ["O", 0.5897, 0.3659, 0.7204], ["Si", 0.1813, 0.5593, 0.9237], ["O", 0.6291, 0.7609, 0.7859], ["Si", 0.3729, 0.734, 0.7013], ["O", 0.6608, 0.933, 0.7432], ["Si", 0.8116, 0.301, 0.8123], ["O", 0.2374, 0.6487, 0.5387], ["O", 0.7628, 0.7543, 0.9126], ["Si", 0.314, 0.4262, 0.4712], ["Si", 0.4089, 0.9871, 0.8028], ["Si", 0.6279, 0.8124, 0.9133], ["O", 0.5646, 0.7812, 0.8686], ["O", 0.1864, 0.7093, 0.9259], ["Si", 0.1491, 0.7223, 0.5035], ["O", 0.7567, 0.1719, 0.829], ["O", 0.0482, 0.0706, 0.7436], ["O", 0.0463, 0.6424, 0.4785], ["O", 0.9019, 0.3441, 0.9858], ["Sc", 0.1821, 0.2938, 0.5634], ["O", 0.7831, 0.5268, 0.9489], ["O", 0.207, 0.5108, 0.4528], ["O", 0.58, 0.3237, 0.5845], ["O", 0.3954, 0.0001, 0.7528], ["O", 0.9742, 0.2735, 0.5251], ["Si", 0.9736, 0.9403, 0.5219], ["O", 0.6085, 0.1044, 0.4394]]}, "definitions": "The barrier for holes is the channel's valence edge less the insulator's, and that for electrons is the insulator's conduction edge less the channel's. By our own rule, the glass's valence edge passes over one filled level for every 20 anions, which in oxides usually puts it 0.2 to 0.7 eV under the highest, and with nitrogen can put it further. Its conduction edge passes over up to as many empty levels that are spread over fewer than ten atoms.", "run_times": ["r²SCAN and HSE06 on the channel's crystal in our DFT code (8 atoms): 26 s on 16 vCPUs (Intel Xeon).", "melt, quench and vibrations of the glass with PET-MAD, 6 runs (115 atoms): 929 to 3,135 s each on 4 vCPUs (AMD EPYC, Intel Xeon).", "r²SCAN relaxation of the glass in our DFT code, 6 runs (115 atoms): 183 to 496 s each on 16 vCPUs (AMD EPYC, Intel Xeon).", "levels of the glass in our DFT code, once with HSE06 and twice with dielectric-dependent PBE0, 6 runs (115 atoms): 244 to 432 s each on 16 vCPUs (AMD EPYC, Intel Xeon).", "melt and quench of the insulator on the channel with PET-MAD, 10 runs (231 atoms): 555 to 1,466 s each on 16 vCPUs (AMD EPYC, Intel Xeon).", "r²SCAN relaxation of the stack in our DFT code, 10 runs (231 atoms): 99 to 175 s each on 16 vCPUs (AMD EPYC, Intel Xeon)."]}